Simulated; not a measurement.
{"formula": "C", "space_group": "P6_3/mmc", "property": "the elastic constants, and the bulk, shear and Young's moduli", "method": {"name": "small strains, starting from the crystal as relaxed in vdW-DF2", "program": "VASP 6.6.1", "run_in": "vdW-DF2", "as_run": ["VASP strained the relaxed crystal, in vdW-DF2."], "by_quantity": ["bulk modulus: vdW-DF2, Hill's mean"], "in_general": "The cell is strained slightly along each independent direction, its atoms are relaxed, and the elastic constants are read from the stresses, in the ground state's own method and magnetic order. The moduli are Hill's means for a dense polycrystal at 0 K. They say how a perfect crystal gives at first, and nothing of when it yields or breaks. Our DFT code, VASP or ABINIT gives the forces and stresses, and our own scripts fit the constants to them. Outside our DFT code they also relax the atoms, and they correct VASP's stress for its cutoff."}, "notes": ["VASP strained the relaxed crystal, in vdW-DF2."], "caution": "Some of these results are doubtful; see the notes after them.", "structure": {"cell": {"a": 2.475, "c": 7.046}, "sites": [["C", "2b", 0, 0, 0.25], ["C", "2c", "1/3", "2/3", 0.25]], "relaxed_in": "vdW-DF2", "starting_structure": "a measured one from the Crystallography Open Database"}, "values": {"bulk_modulus_in_GPa": 144, "shear_modulus_in_GPa": 105, "Young's_modulus_in_GPa": 253}, "notes_on_the_results": {"notes": ["Elastic constants in GPa (atoms relaxed under strains of about 2%, x along a and y in the plane of a and b): C₁₁ = 979, C₁₂ = 161, C₁₃ = −3.5, C₃₃ = 34.1, C₄₄ = 2.0.", "A polycrystal, by Hill's mean: bulk modulus 144 GPa, shear modulus 105 GPa, Young's modulus 253 GPa, Poisson's ratio 0.21. The crystal is so anisotropic that the mean is only a rough guide, since Reuss's and Voigt's bounds put the bulk modulus between 31.8 and 256 GPa and the shear modulus between 4.9 and 205 GPa."]}, "run_times": {"this_calculation": ["The learned potential PET-OMat, finite-difference Hessian to precondition DFT's relaxation, 4 runs (4 atoms): 1 to 10 s each on 4 vCPUs (AMD EPYC), summing to 19 s.", "VASP, vdW-DF2 relaxation in a fixed cell for the elastic constants, 4 runs (4 atoms, 9,900 k-points): from 41 s (1 step) to 11 min (6 steps) on 16 vCPUs (AMD EPYC), summing to 22 min.", "Together these used 5.9 vCPU-hours."]}}